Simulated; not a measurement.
{"material": "amorphous SiO₂/largely crystalline HfO₂ with an oxide layer of 75% Tb and 25% Ti", "family": "dipole layers between amorphous silica and largely crystalline hafnia", "design": {"dopant": "Ti", "codopant": "Tb", "share": 75}, "added_cations_1e14_per_cm2": {"Tb": 5.44, "Ti": 1.81}, "method": "Learned potentials made this structure. NEP89 quenched the two films, and PET-MAD relaxed them, and then, with every mass set to 25 u, melted the middle of the stack at 5000 K, held it at 3200 K for 4.5 ps, cooled it to 1400 K in 9 ps and then to 100 K, and relaxed it. r²SCAN in our DFT code at 500 eV (PAW, Γ point, dipole correction) then relaxed it for up to 12 steps, towards 0.12 eV/Å. Atoms tagged 0 stayed where the potentials put them, and those tagged 2 moved as one body. The undoped stacks' and crystalline oxides' values were calculated beforehand in our DFT code, with the same PAW files. A threshold shift is the vacuum step of a blank, which is the same stack with a layer of HfO₂, less this stack's. The learned potential is poor for open 4f shells, so it melted Y in place of Tb, and only the DFT relaxation tells the two apart. There Tb is trivalent, with its 4f electrons held in the core, so their levels are left out of the gap.", "check_against_measurements": "This method missed its check: for six elements, differences between mean shifts were 0.32 V off, where 0.25 was allowed and predicting no change gives 0.44. That supports a large change's direction, and not its size. The other quantities are unchecked. No measured shift was compared for Tb. Measured with Ti alone, in other stacks: about +0.25 V for 1 nm of its oxide (Maeng et al., Applied Physics Letters 96, 082905, 2010).", "limits": "There is no silicon channel, gate metal or fixed charge, and the layer was put at the interface by hand. The potentials have no explicit long-range electrostatics. PET-MAD's energies favour large dipoles more than r²SCAN's do, so it probably exaggerates differences between layers. The slab's free faces can set its gap. The melt's height is fixed by an assumed volume for each oxide, which the added thickness mostly repeats.", "note": "This is one small glass. Its step scatters from glass to glass by 0.6 to 1.2 V, depending on the layer, so only the mean of many is a prediction. A state's shares are as our DFT code divides it among the atoms, and another division would give other shares.", "caution": "Some of these results are doubtful; see the notes after them.", "zero_of_the_shifts": "The blank only adds HfO₂ to HfO₂, which should shift nothing, yet its vacuum step lies 0.26 ± 0.05 V from that of the stack with no layer, for an unknown cause. So the zero of these shifts is unsure by about that much, and those from the blank were mostly more negative than the measured ones. This layer's mean shift is negative from the blank and positive from the stack with no layer, so the calculation doesn't show which way it moves a threshold.", "threshold_shift_of_all_cells_V": {"mean": -0.257, "standard_error": 0.068, "cells": 128, "mean_from_the_stack_with_no_layer": 0.008}, "r2SCAN": {"vacuum_step_hafnia_less_silica_eV": -1.902, "slab_gap_eV": 3.174, "highest_filled_state_shares": {"O": 0.94, "Si": 0.01, "Hf": 0.0, "Tb": 0.04, "Ti": 0.01}, "lowest_empty_state_shares": {"O": 0.21, "Si": 0.0, "Hf": 0.05, "Tb": 0.01, "Ti": 0.73}, "threshold_shift_V": 0.283, "largest_force_left_eV_per_angstrom": 0.06, "dopants": {"Tb": {"effective_coordination_number": 5.78, "oxygen_bond_angstrom": 2.312, "share_of_its_oxygens_on_Si": 0.52, "share_of_its_oxygens_on_Hf": 0.39}, "Ti": {"effective_coordination_number": 4.99, "oxygen_bond_angstrom": 1.911, "share_of_its_oxygens_on_Si": 0.36, "share_of_its_oxygens_on_Hf": 0.55}}, "Si_O_Si_bridges": 42, "oxygens_on_one_Si": 13, "O_O_bonds": 0}, "structure_from_the_learned_potentials": {"cell_angstrom": [10.5, 10.5, 29.0], "elements": "O O O O O O Si Si O Si Si O Si Si O O O Si O O O O O Si O Si O O O O O O Si O O Si Si Si O Si O O O O Si O O O Si O O Si Si Si O Si O O O Si O Si O O O Si O O O Si O O O Hf O Hf O O Hf O O O O O Hf Hf O O O O O O Hf O Hf O O O O Hf O O O O O O Hf Hf Hf Hf O O Hf O O O Hf Hf O O O Hf O O O Hf Hf Hf O Hf O O O Hf Hf O O Hf O O O O O Hf O O O O Tb O O O O O Ti Tb O Tb Tb O O Tb O Ti Tb", "tags": "010010110101110000001111100001100101110110010101000011100010001111111111211221122212122212112112111122211112121122222122212122222121121112112111111111111111111111111", "positions_angstrom": [[6.141, 8.973, 7.307], [0.804, 3.794, 12.306], [9.391, 1.949, 9.067], [10.166, 5.298, 6.261], [0.902, 7.811, 9.942], [6.963, 2.756, 8.42], [8.33, 3.207, 9.206], [1.403, 9.921, 12.95], [1.742, 6.793, 5.489], [4.763, 8.467, 10.188], [8.683, 5.002, 6.867], [8.862, 0.447, 11.142], [10.342, 3.461, 13.539], [5.172, 1.152, 16.833], [5.403, 3.307, 6.462], [3.148, 7.397, 7.666], [1.824, 9.548, 7.99], [3.17, 6.574, 6.261], [3.683, 3.306, 8.44], [4.172, 9.455, 9.056], [6.209, 7.761, 9.744], [9.284, 2.268, 13.135], [10.025, 6.854, 12.096], [3.953, 2.87, 10.008], [4.09, 6.957, 10.265], [0.199, 6.823, 6.012], [8.494, 9.266, 6.583], [4.538, 7.1, 5.533], [6.724, 8.22, 5.012], [3.707, 1.283, 10.153], [3.079, 4.557, 13.536], [7.877, 6.436, 6.646], [0.592, 8.653, 8.577], [2.979, 3.736, 10.939], [10.077, 9.801, 9.061], [9.036, 0.419, 9.534], [0.99, 7.268, 11.472], [9.954, 6.44, 13.675], [7.638, 0.006, 8.821], [6.528, 3.891, 11.448], [7.213, 8.304, 16.66], [3.407, 5.007, 6.513], [8.854, 4.558, 8.441], [1.94, 5.994, 11.54], [5.357, 8.448, 5.95], [8.884, 7.335, 14.517], [4.016, 9.436, 6.292], [2.045, 0.23, 11.712], [8.147, 7.855, 5.801], [7.968, 3.675, 6.182], [6.979, 1.038, 6.474], [7.304, 10.127, 7.295], [3.658, 0.384, 11.486], [5.502, 6.241, 9.752], [5.013, 9.362, 14.74], [4.506, 4.257, 7.428], [0.11, 7.644, 7.413], [5.345, 5.358, 8.342], [4.216, 1.073, 12.843], [3.329, 9.028, 7.741], [9.567, 7.525, 5.033], [6.842, 2.643, 6.81], [7.972, 3.483, 10.759], [7.827, 0.23, 13.645], [4.494, 9.453, 11.449], [9.056, 0.677, 12.714], [5.433, 3.029, 10.629], [2.144, 10.41, 14.337], [6.218, 5.419, 10.936], [2.259, 4.536, 12.138], [1.567, 8.395, 12.497], [10.329, 10.272, 13.217], [10.349, 3.534, 23.986], [3.201, 9.13, 18.476], [5.707, 6.214, 15.358], [10.347, 10.224, 22.461], [5.098, 9.106, 22.174], [10.314, 5.48, 20.092], [5.144, 6.556, 19.826], [5.097, 6.384, 21.974], [5.098, 3.854, 22.164], [6.845, 3.535, 23.984], [5.088, 5.095, 18.389], [8.597, 9.109, 22.168], [5.06, 1.29, 19.882], [6.847, 4.973, 22.454], [10.35, 6.34, 23.926], [10.345, 1.091, 23.938], [8.673, 2.968, 18.367], [1.596, 9.104, 22.169], [10.452, 9.427, 16.705], [3.372, 5.193, 20.301], [1.596, 7.632, 23.558], [3.274, 8.164, 16.763], [3.388, 3.948, 18.333], [8.598, 3.859, 22.172], [10.059, 4.918, 16.728], [8.975, 8.143, 18.876], [6.708, 0.583, 16.59], [5.178, 7.915, 16.142], [5.105, 1.133, 21.977], [8.597, 6.387, 21.972], [3.344, 8.78, 23.988], [6.818, 10.472, 20.3], [3.435, 7.707, 19.951], [3.328, 10.478, 20.321], [6.806, 3.877, 18.362], [1.597, 2.385, 23.563], [8.406, 6.506, 19.886], [5.097, 7.633, 23.561], [3.35, 2.49, 19.814], [8.664, 0.063, 18.414], [10.349, 4.971, 22.455], [3.348, 6.338, 23.93], [1.602, 6.382, 21.972], [10.346, 8.782, 23.985], [3.347, 10.218, 22.46], [7.032, 9.194, 18.631], [6.846, 6.341, 23.929], [6.848, 8.782, 23.987], [8.598, 1.139, 21.977], [1.58, 1.374, 19.842], [1.599, 3.852, 22.168], [6.825, 5.167, 20.344], [3.348, 3.532, 23.985], [3.348, 4.97, 22.455], [8.596, 7.637, 23.556], [5.099, 2.387, 23.559], [3.35, 1.09, 23.929], [8.638, 1.463, 19.849], [1.593, 1.132, 21.98], [6.824, 7.762, 20.133], [5.277, 7.977, 18.26], [6.848, 10.225, 22.462], [10.409, 4.021, 18.454], [10.405, 10.489, 20.289], [7.936, 5.618, 18.165], [8.598, 2.386, 23.563], [1.791, 5.278, 18.241], [10.427, 2.561, 20.1], [6.852, 1.092, 23.937], [1.218, 8.157, 18.938], [6.758, 2.471, 19.908], [1.773, 6.489, 19.873], [9.391, 1.126, 15.74], [3.451, 4.116, 16.358], [6.467, 3.709, 13.05], [0.743, 3.052, 14.828], [4.928, 4.199, 14.684], [1.404, 2.717, 17.942], [1.606, 0.09, 18.266], [3.602, 0.663, 16.41], [0.889, 6.451, 14.36], [9.4, 4.822, 13.87], [10.343, 9.42, 18.489], [8.037, 5.861, 15.988], [5.12, 2.459, 17.91], [8.624, 9.54, 15.442], [7.577, 2.081, 15.034], [5.212, 1.907, 15.205], [5.031, 10.481, 18.294], [0.99, 1.042, 16.154], [6.98, 3.882, 16.258], [4.068, 0.347, 14.534], [1.549, 4.984, 15.696]]}, "structure_after_r2SCAN": {"cell_angstrom": [10.5, 10.5, 29.0], "elements": "O O O O O O Si Si O Si Si O Si Si O O O Si O O O O O Si O Si O O O O O O Si O O Si Si Si O Si O O O O Si O O O Si O O Si Si Si O Si O O O Si O Si O O O Si O O O Si O O O Hf O Hf O O Hf O O O O O Hf Hf O O O O O O Hf O Hf O O O O Hf O O O O O O Hf Hf Hf Hf O O Hf O O O Hf Hf O O O Hf O O O Hf Hf Hf O Hf O O O Hf Hf O O Hf O O O O O Hf O O O O Tb O O O O O Ti Tb O Tb Tb O O Tb O Ti Tb", "tags": "010010110101110000001111100001100101110110010101000011100010001111111111211221122212122212112112111122211112121122222122212122222121121112112111111111111111111111111", "positions_angstrom": [[6.141, 8.973, 7.307], [0.655, 3.636, 12.163], [9.391, 1.949, 9.067], [10.166, 5.298, 6.261], [0.872, 7.764, 9.901], [6.963, 2.756, 8.42], [8.331, 3.205, 9.197], [1.282, 9.76, 12.818], [1.742, 6.793, 5.489], [4.712, 8.431, 10.189], [8.683, 5.002, 6.867], [8.804, 0.372, 11.079], [10.182, 3.319, 13.399], [5.051, 0.836, 16.639], [5.403, 3.307, 6.462], [3.148, 7.397, 7.666], [1.824, 9.548, 7.99], [3.17, 6.574, 6.261], [3.683, 3.306, 8.44], [4.172, 9.455, 9.056], [6.163, 7.716, 9.792], [9.126, 2.121, 13.043], [9.886, 6.743, 11.959], [3.91, 2.796, 9.976], [4.019, 6.928, 10.249], [0.199, 6.823, 6.012], [8.494, 9.266, 6.583], [4.538, 7.1, 5.533], [6.724, 8.22, 5.012], [3.593, 1.221, 10.069], [2.842, 4.466, 13.488], [7.877, 6.436, 6.646], [0.592, 8.653, 8.577], [2.944, 3.626, 10.939], [10.077, 9.801, 9.061], [9.037, 0.416, 9.5], [0.873, 7.139, 11.389], [9.76, 6.311, 13.533], [7.638, 0.006, 8.821], [6.466, 3.797, 11.406], [6.972, 7.978, 16.506], [3.407, 5.007, 6.513], [8.854, 4.558, 8.441], [1.798, 5.846, 11.412], [5.357, 8.448, 5.95], [8.652, 7.169, 14.352], [4.016, 9.436, 6.292], [1.9, 0.064, 11.561], [8.147, 7.855, 5.801], [7.968, 3.675, 6.182], [6.979, 1.038, 6.474], [7.304, 10.127, 7.295], [3.51, 0.316, 11.392], [5.442, 6.203, 9.774], [4.877, 9.118, 14.546], [4.506, 4.257, 7.428], [0.11, 7.644, 7.413], [5.345, 5.358, 8.342], [3.991, 1.054, 12.749], [3.329, 9.028, 7.741], [9.567, 7.525, 5.033], [6.842, 2.643, 6.81], [7.937, 3.481, 10.742], [7.681, 0.044, 13.491], [4.39, 9.409, 11.445], [8.948, 0.524, 12.644], [5.399, 2.907, 10.578], [2.036, 10.223, 14.188], [6.088, 5.333, 10.965], [2.1, 4.409, 12.054], [1.466, 8.225, 12.443], [10.23, 10.139, 13.135], [10.141, 3.121, 23.755], [2.971, 8.738, 18.282], [5.485, 5.95, 15.18], [10.139, 9.811, 22.23], [4.89, 8.693, 21.943], [10.105, 5.084, 19.873], [4.924, 6.183, 19.613], [4.889, 5.971, 21.744], [4.89, 3.441, 21.934], [6.638, 3.122, 23.753], [4.865, 4.741, 18.194], [8.389, 8.696, 21.937], [4.87, 0.901, 19.655], [6.639, 4.56, 22.224], [10.142, 5.927, 23.695], [10.137, 0.678, 23.707], [8.451, 2.616, 18.165], [1.388, 8.691, 21.938], [10.233, 9.117, 16.479], [3.144, 4.794, 20.081], [1.389, 7.219, 23.327], [3.056, 7.814, 16.545], [3.181, 3.569, 18.143], [8.39, 3.446, 21.941], [9.834, 4.611, 16.555], [8.788, 7.765, 18.688], [6.59, 0.317, 16.338], [4.962, 7.651, 15.931], [4.897, 0.72, 21.746], [8.389, 5.973, 21.741], [3.136, 8.367, 23.757], [6.609, 10.076, 20.1], [3.204, 7.303, 19.747], [3.143, 10.064, 20.08], [6.599, 3.545, 18.189], [1.389, 1.972, 23.332], [8.216, 6.131, 19.671], [4.889, 7.22, 23.33], [3.148, 2.081, 19.598], [8.44, -0.322, 18.189], [10.142, 4.558, 22.224], [3.14, 5.924, 23.699], [1.394, 5.968, 21.741], [10.138, 8.368, 23.754], [3.139, 9.805, 22.229], [6.822, 8.783, 18.477], [6.639, 5.928, 23.698], [6.64, 8.369, 23.756], [8.39, 0.726, 21.746], [1.37, 0.993, 19.616], [1.391, 3.439, 21.937], [6.628, 4.769, 20.121], [3.141, 3.118, 23.754], [3.14, 4.557, 22.224], [8.389, 7.223, 23.326], [4.891, 1.974, 23.328], [3.142, 0.676, 23.698], [8.425, 1.086, 19.62], [1.386, 0.719, 21.749], [6.619, 7.359, 19.946], [5.034, 7.634, 18.087], [6.64, 9.811, 22.231], [10.194, 3.651, 18.225], [10.208, 10.091, 20.054], [7.708, 5.295, 17.963], [8.39, 1.973, 23.332], [1.583, 4.913, 18.022], [10.212, 2.168, 19.883], [6.644, 0.679, 23.706], [1.02, 7.775, 18.699], [6.559, 2.079, 19.716], [1.55, 6.104, 19.651], [9.226, 0.931, 15.597], [3.237, 3.761, 16.189], [6.391, 3.533, 12.996], [0.574, 2.888, 14.68], [4.72, 3.932, 14.542], [1.203, 2.346, 17.758], [1.41, -0.278, 18.033], [3.488, 0.352, 16.223], [0.678, 6.324, 14.245], [9.236, 4.676, 13.702], [10.146, 9.055, 18.254], [7.802, 5.63, 15.792], [4.95, 2.119, 17.732], [8.321, 9.366, 15.342], [7.422, 1.925, 14.848], [5.059, 1.649, 15.05], [4.921, 10.131, 18.046], [0.819, 0.777, 15.94], [6.735, 3.643, 16.1], [3.945, 0.131, 14.361], [1.376, 4.82, 15.556]]}, "notes_on_the_results": {"known_limit": "Where our DFT code holds a lanthanide's 4f shell in the core, it uses pslibrary's PAW files with an added f projector. That projector was set by agreement with VASP, so a repeat in VASP isn't wholly independent. "}, "run_times": ["melt and quench of 2 cells with the learned potential PET-MAD, 64 runs (165 atoms): 2,053 to 5,616 s each on 4 vCPUs (AMD EPYC, Intel Xeon).", "r²SCAN relaxation in our DFT code, 128 runs (165 atoms): 130 to 933 s each on 16 vCPUs (AMD EPYC, Intel Xeon).", "HSE06 single point in our DFT code, 4 runs (165 atoms): 661 to 766 s each on 16 vCPUs (AMD EPYC)."]}